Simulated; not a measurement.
{"formula": "FrGdZnPo3", "space_group": "Cmcm", "property": "magnetic ground state among collinear orders", "method": {"name": "r²SCAN+rVV10", "program": "dft", "known_error": "On compounds whose moments are Gd's in our tests, it told rightly whether a magnet has a net moment or is an antiferromagnet in 74 of 88, and gave a net moment to 14 of the 68 antiferromagnets."}, "notes": ["The moments are spins alone, and a site's is that within a sphere whose radius is about 0.4 of its atom's shortest bond.", "The values with spin–orbit coupling rest on a further run, with no atom moved and the spins started along c. All the others leave it out.", "Nearly all the compounds of Fr and Po from which the hull is built are copies of like elements' compounds, so a missing competing phase is likelier than usual.", "The ground state's band edges weren't searched for again with spin–orbit coupling, so its gap with that may be too wide. The ground state's two gaps alone don't show whether spin–orbit coupling has inverted the bands.", "Without spin–orbit coupling, the gap in r²SCAN+rVV10 of a compound of Pb, Bi or Po can be far wider than the real one, as it is in PbTe and Bi₂Te₃.", "With spin–orbit coupling a gap in r²SCAN+rVV10 is usually too narrow, unless the bands are inverted, so it needn't be nearer the real one than the gap without."], "caution": "Some of these results are doubtful; see the notes after them.", "values": {"magnetic_order": "antiferromagnetic", "kind_of_order_is_decided_in_this_method": true, "net_moment_μB_per_formula_unit": 0.0, "site_moments_μB": {"Gd": [7.04, -7.04]}, "with_spin_orbit": {"sizes_of_spin_moments_μB": {"Gd": 7.0}}, "without_it_on_the_same_k_points": {"sizes_of_spin_moments_μB": {"Gd": 7.04}}, "list_of_orders": [{"order": "the ground state's order (spins opposed in all of the Gd–Gd pairs at 4.51 Å, all at 5.98 Å and half at 8.97 Å)", "energy_meV_per_magnetic_atom": -2.9}, {"order": "spins opposed in all of the Gd–Gd pairs at 4.51 Å, half at 5.98 Å and half at 8.97 Å", "energy_meV_per_magnetic_atom": -2.2}, {"order": "spins opposed in none of the Gd–Gd pairs at 4.51 Å, all at 5.98 Å and all at 8.97 Å", "energy_meV_per_magnetic_atom": -1.7}, {"order": "spins opposed in none of the Gd–Gd pairs at 4.51 Å, all at 5.98 Å and none at 8.97 Å", "energy_meV_per_magnetic_atom": -1.6}, {"order": "parallel spins", "energy_meV_per_magnetic_atom": 0}]}, "structure": {"cell": {"a": 4.507, "b": 17.344, "c": 11.96}, "sites": [["Fr", "4c", 0, 0.2551, 0.25], ["Gd", "4a", 0, 0, 0], ["Zn", "4c", 0, 0.5408, 0.25], ["Po", "4c", 0, 0.9412, 0.25], ["Po", "8f", 0, 0.3758, 0.5561]], "relaxed_in": "r²SCAN+rVV10", "starting_structure": "a guess, made by putting other elements into another crystal's structure, with its cell estimated from like compounds, by learned potentials and a fit to DFT's volumes"}, "ground_state": {"method": "r²SCAN+rVV10", "program": "dft", "energy_above_hull_meV_per_atom": 0}, "notes_on_the_results": {"notes": ["By their coarse meshes of k-points, the list's energies can be several meV off.", "Spins are opposed in all of the Gd–Gd pairs at 4.51 Å and in all at 5.98 Å. The spins form alternating (112) layers, 3.5 Å apart.", "This is the lowest state found from nine collinear starts. The list's distances and energies, per Gd, are from rougher runs with fewer k-points, on the structure relaxed from parallel spins. With the two compared states relaxed and with the full k-points, this state lies 1.9 meV per Gd below parallel spins. The list leaves out further states, from −0.9 up."]}}